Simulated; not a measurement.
{"formula": "Ru2GeSi", "space_group": "P4/mmm", "property": "relaxed structure and formation energy", "method": {"name": "r²SCAN", "program": "dft", "known_error": "On alloys and other crystals with few anions or none in our tests, it missed measured formation enthalpies by 0.05 eV per atom and volumes by 1.5% on average. Its competing phases and elements may have used any of our builds. Put on one zero, their energies agreed within 0.13 meV per atom in nine of ten, but about one magnetic run in fifty ended in another state."}, "notes": ["A learned potential took the relaxation's first steps, and DFT finished it. No distortion of lower symmetry was looked for, except any that an order of spins or orbitals brings, so the crystal may be unstable against one.", "The hull is built from a list of measured and predicted phases of these elements, in the same method. Most of those were relaxed by a learned potential and then loosely by DFT, which in a few left the potential's cell as it was.", "In our tests the cohesive energies of 22 transition metals missed by 0.4 eV per atom on average, and a compound carries its elements' errors in proportion.", "The states at the Fermi level are averaged over about 0.1 eV.", "The formation energy is relative to hcp Ru, diamond Ge and diamond Si.", "Our list of phases has no other structure of this formula, so none was compared."], "values": {"formation_energy_eV_per_atom": -0.405, "energy_above_hull_meV_per_atom": 61, "cohesive_energy_eV_per_atom": 5.69, "band_gap_eV": 0.0, "states_at_fermi_level_per_eV_per_atom": 0.15, "unenhanced_sommerfeld_coefficient_mJ_per_K2_per_mol_of_atoms": 0.34, "density_g_per_cm3": 9.67, "volume_Å3_per_atom": 13.01, "magnetic_order": "none", "dimensions_of_bonding": 3, "is_polar": false, "nearest_neighbours_Å": {"Ru–Ge": 2.57, "Ru–Si": 2.57}, "neighbours": {"Ru": "4 Ge at 2.57 Å, 4 Si at 2.57 Å and 6 Ru at 2.96 Å", "Ge": "8 Ru at 2.57 Å, 2 Ge at 2.96 Å and 4 Si at 2.96 Å", "Si": "8 Ru at 2.57 Å, 2 Si at 2.96 Å and 4 Ge at 2.96 Å"}, "lowest_mixture_of_other_formulas": [{"formula": "RuSi", "space_group": "P2_13", "share_of_atoms": 0.5, "formation_energy_eV_per_atom": -0.66, "structure_is_from": "the Materials Project"}, {"formula": "Ru2Ge3", "space_group": "Pbcn", "share_of_atoms": 0.417, "formation_energy_eV_per_atom": -0.326, "structure_is_from": "the Materials Project"}, {"formula": "Ru", "share_of_atoms": 0.083}], "energy_above_that_mixture_meV_per_atom": 61}, "measured": ["Measured on RuSi0.5Ge0.5 (alloy, P213): band gap 0.2 eV (electrical transport)."], "structure": {"cell": {"a": 4.191, "c": 2.962}, "sites": [["Ru", "2e", 0, 0.5, 0.5], ["Ge", "1a", 0, 0, 0], ["Si", "1c", 0.5, 0.5, 0]], "relaxed_in": "r²SCAN", "before_relaxation": {"source": "a calculated one from the Alexandria database", "space_group": "P4/mmm", "cell": {"a": 4.233, "c": 2.989}, "sites": [["Ru", "2e", 0, 0.5, 0.5], ["Ge", "1a", 0, 0, 0], ["Si", "1c", 0.5, 0.5, 0]]}}, "notes_on_the_results": {"notes": ["No lower state came from starting with parallel spins.", "Its electrons could fill whole bands, but these overlap the next by at least 1.10 eV."]}, "run_times": {"relaxation_and_ground_state": ["The learned potential PET-MAD, first guess at the structure, which DFT may not use (4 atoms): 18 s on 4 vCPUs (AMD EPYC).", "r²SCAN single point, 4 runs (4 atoms): from 4 s (588 k-points, light settings) to 7 s (588 k-points, spin-polarised, light settings) on 4 vCPUs (Intel Xeon), summing to 22 s.", "r²SCAN relaxation (4 atoms, 700 k-points, 4 steps): 7 s on 4 vCPUs (Intel Xeon).", "r²SCAN relaxation (4 atoms, 3,872 k-points, 5 steps): 5 s on 16 vCPUs (AMD EPYC).", "r²SCAN single point with band energies (4 atoms, 882 k-points, bands at 354 k-points): 9 s on 4 vCPUs (AMD EPYC).", "Together these used 5.1 vCPU-minutes."]}}